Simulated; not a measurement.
{"formula": "Co2O3", "space_group": "R-3", "property": "orbital make-up of the electronic states", "method": {"name": "r²SCAN+U (U = 2.3 eV on Co), with Löwdin's projections of the states", "program": "our DFT code", "known_error": "In our tests on eleven compounds of Cr to Ni, VASP's U, which acts on other orbitals than our DFT code's, gave the d states 1 to 9 points more of the valence edge, in one made the lowest empty state another band's, and moved the d states' centre up by up to 0.4 eV and the anion's p down by up to 0.6 in the five where those were compared, while another choice of orbitals often changes a share by 10 to 60% of itself."}, "notes": ["Our DFT code projects the states on free atoms' orbitals, made orthogonal by Löwdin's method, and our own script averages over energy, so counts and shares are approximate.", "A shell's centre is the mean energy of the middle 80% of its filled states, over all its element's atoms, and its marks are the means around their 10% and 90% points. Its count includes its share of the bonds, so a formally empty shell has one too.", "What a shell has below the lowest energy that is counted, as in the 2s bands of N, O and F, is left out, so its count can be short.", "Energies are from the valence-band top, and states are counted down to −12 eV. A shell may have gaps between its marks, so its centre is a mean and needn't be a level. Weight in a distant band can pull a mark far out, and the centre too.", "The U lowers the filled states of the shell that it acts on and raises the empty ones, so these figures depend on its size.", "The shares of the highest filled and the lowest empty state are means over any states that are degenerate with them. Those within 0.3 eV can differ, since a flatter band nearby can outweigh that state.", "The rest of the states lies in shells that aren't named, such as most elements' outer s, or in no orbital, as between the atoms. Most metals' empty p shells aren't projected on, so their neighbours' counts and shares take in part of that weight.", "The remaining notes are on the crystal's structure and ground state.", "In a compound of low-spin Fe, Co or Ni without moments, the gap in r²SCAN+U can be too wide as well as too narrow."], "caution": "The crystal's structure or ground state is in some doubt; see the notes after the results.", "values": {"filled_shells": {"Co 3d": {"electrons_per_atom": 7.2, "centre_eV": -2.06, "lower_mark_eV": -5.3, "upper_mark_eV": -0.4}, "O 2p": {"electrons_per_atom": 4.9, "centre_eV": -3.6, "lower_mark_eV": -6.2, "upper_mark_eV": -0.7}}, "shares_within_0.3_eV_of_the_valence_band_top_percent": {"Co 3d": 60, "O 2p": 38, "the rest": 2}, "shares_within_0.3_eV_of_the_conduction_band_bottom_percent": {"Co 3d": 80, "O 2p": 13, "the rest": 6}, "shares_of_the_highest_filled_state_percent": {"Co 3d": 56, "O 2p": 42, "the rest": 1}, "shares_of_the_lowest_empty_state_percent": {"Co 3d": 83, "O 2p": 10, "the rest": 6}}, "structure": {"cell": {"a": 4.818, "c": 13.514}, "sites": [["Co", "3a", 0, 0, 0], ["Co", "3b", 0, 0, 0.5], ["Co", "6c", 0, 0, 0.1816], ["O", "18f", 0.0226, 0.371, 0.7597]], "relaxed_in": "r²SCAN+U (U = 2.3 eV on Co)", "starting_structure": "a calculated one from the Open Quantum Materials Database"}, "ground_state": {"method": "r²SCAN+U", "program": "our DFT code", "energy_above_hull_meV_per_atom": 114, "magnetic_order": "none"}, "notes_on_the_results": {"notes": ["The remaining notes are on the crystal's structure and ground state.", "Another structure of this formula, one built by analogy with a form of Fe₂O₃, in space group R-3c, lies 70 meV per atom below the crystal."]}, "run_times": {"this_property": ["Our DFT code, r²SCAN+U single point with density of states (10 atoms, 7×7×7 k-mesh, 14×14×14 k-mesh for the density of states): 30 s on 16 vCPUs (Intel Xeon)."]}}